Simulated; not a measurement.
{"formula": "Y2TiIr4Ge3", "space_group": "P-4m2", "property": "relaxed structure and formation energy", "method": {"name": "r²SCAN", "program": "dft", "known_error": "On alloys and other crystals with few anions or none in our tests, it missed measured formation enthalpies by 0.05 eV per atom and volumes by 1.5% on average. Its competing phases and elements may have used any of our builds. Put on one zero, their energies agreed within 0.13 meV per atom in nine of ten, but about one magnetic run in fifty ended in another state."}, "notes": ["A learned potential took the relaxation's first steps, and DFT finished it. No distortion of lower symmetry was looked for, except any that an order of spins or orbitals brings, so the crystal may be unstable against one.", "The values with spin–orbit coupling rest on a further run, with no atom moved. All the others leave it out.", "The hull is built from a list of measured and predicted phases of these elements, in the same method. Most of those were relaxed by a learned potential and then loosely by DFT, which in a few left the potential's cell as it was.", "In our tests the cohesive energies of 22 transition metals missed by 0.4 eV per atom on average, and a compound carries its elements' errors in proportion.", "The states at the Fermi level are averaged over about 0.1 eV.", "A label such as Ir1 counts that element's sites, in the structure's order.", "The formation energy is relative to hcp Y (ferromagnetic in r²SCAN, unlike the real metal; the moments lower that metal by about 40 meV per Y atom), ω-Ti (lower in r²SCAN than its usual form), fcc Ir and diamond Ge.", "Our list of phases has no other structure of this formula, so none was compared."], "structure": {"cell": {"a": 4.082, "c": 10.714}, "sites": [["Y", "2g", 0, 0.5, 0.262], ["Ti", "1a", 0, 0, 0], ["Ir", "1c", 0.5, 0.5, 0.5], ["Ir", "1d", 0, 0, 0.5], ["Ir", "2g", 0, 0.5, 0.8576], ["Ge", "1b", 0.5, 0.5, 0], ["Ge", "2g", 0, 0.5, 0.6297]], "relaxed_in": "r²SCAN", "before_relaxation": {"source": "a calculated one from the Alexandria database", "space_group": "P-4m2", "cell": {"a": 4.109, "c": 10.799}, "sites": [["Y", "2g", 0, 0.5, 0.2618], ["Ti", "1a", 0, 0, 0], ["Ir", "1c", 0.5, 0.5, 0.5], ["Ir", "1d", 0, 0, 0.5], ["Ir", "2g", 0, 0.5, 0.8579], ["Ge", "1b", 0.5, 0.5, 0], ["Ge", "2g", 0, 0.5, 0.6303]]}}, "values": {"formation_energy_eV_per_atom": -0.909, "energy_above_hull_meV_per_atom": 35, "cohesive_energy_eV_per_atom": 6.22, "band_gap_eV": 0.0, "states_at_fermi_level_per_eV_per_atom": 0.51, "unenhanced_sommerfeld_coefficient_mJ_per_K2_per_mol_of_atoms": 1.2, "density_g_per_cm3": 11.28, "volume_Å3_per_atom": 17.85, "magnetic_order": "none", "formation_energy_with_spin_orbit_eV_per_atom": -0.9, "band_gap_with_spin_orbit_eV": 0.0, "states_at_fermi_level_with_spin_orbit_per_eV_per_atom": 0.5, "dimensions_of_bonding": 3, "is_polar": false, "nearest_neighbours_Å": {"Ir–Ge": 2.44, "Ti–Ir": 2.55, "Y–Ge": 3.11}, "neighbours": {"Y": "6 Ge (4 at 3.11 and 2 at 3.47 Å), 8 Ir (4 at 3.16 and 4 at 3.27 Å) and 2 Ti at 3.47 Å [1 more Ge at 3.94 Å]", "Ti": "4 Ir at 2.55 Å, 4 Ge at 2.89 Å and 4 Y at 3.47 Å [distorted cuboctahedron]", "Ir1 and Ir2": "4 Ge at 2.47 Å, 4 Ir at 2.89 Å and 4 Y at 3.27 Å", "Ir3": "3 Ge (1 at 2.44 and 2 at 2.55 Å), 2 Ti at 2.55 Å and 4 Y at 3.16 Å", "Ge1": "4 Ir at 2.55 Å, 4 Ti at 2.89 Å and 4 Y at 3.47 Å [distorted cuboctahedron]", "Ge2": "5 Ir (1 at 2.44 and 4 at 2.47 Å) and 4 Y at 3.11 Å"}, "lowest_mixture_of_other_formulas": [{"formula": "Y4Ir7Ge6", "space_group": "Im-3m", "share_of_atoms": 0.696, "formation_energy_eV_per_atom": -0.942, "structure_is_by_analogy": true}, {"formula": "TiIr", "space_group": "Cmmm", "share_of_atoms": 0.154, "formation_energy_eV_per_atom": -0.957, "structure_is_from": "OQMD"}, {"formula": "YIrGe", "space_group": "Pnma", "share_of_atoms": 0.109, "formation_energy_eV_per_atom": -1.017, "structure_is_from": "the Materials Project"}, {"formula": "Ti5Ge4", "space_group": "Pnma", "share_of_atoms": 0.041, "formation_energy_eV_per_atom": -0.737, "structure_is_from": "the Materials Project"}], "energy_above_that_mixture_meV_per_atom": 35}, "notes_on_the_results": {"notes": ["No lower state came from starting with parallel or opposed spins."]}, "run_times": {"relaxation_and_ground_state": ["The learned potential PET-MAD, first guess at the structure, which DFT may not use (10 atoms): 11 s on 4 vCPUs (AMD EPYC).", "r²SCAN single point, 8 runs (10 atoms): from 12 s (200 k-points, light settings) to 27 s (486 k-points) on 4 vCPUs (AMD EPYC), summing to 2.5 min.", "r²SCAN single point, 3 runs (20 atoms, spin-polarised, light settings): from 9 s (100 k-points) to 26 s (128 k-points) on 16 vCPUs (AMD EPYC), summing to 56 s.", "r²SCAN relaxation (10 atoms, 256 k-points, 6 steps): 12 s on 16 vCPUs (AMD EPYC).", "r²SCAN single point with band energies (10 atoms, 256 k-points, bands at 126 k-points): 15 s on 16 vCPUs (AMD EPYC).", "r²SCAN single point with density of states (10 atoms, 147 k-points, 1,176-point k-mesh for the density of states): 27 s on 4 vCPUs (AMD EPYC).", "r²SCAN+SOC single point with density of states (10 atoms, 147 k-points, 1,176-point k-mesh for the density of states): 35 s on 16 vCPUs (AMD EPYC).", "Together these used 44 vCPU-minutes."]}}